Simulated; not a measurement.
{"material": "amorphous SiO₂/largely crystalline HfO₂ with an oxide layer of 50% Cs and 50% Sc", "family": "dipole layers between amorphous silica and largely crystalline hafnia", "design": {"dopant": "Cs", "codopant": "Sc", "share": 50}, "added_cations_1e14_per_cm2": {"Cs": 3.63, "Sc": 3.63}, "method": "Learned potentials made this structure. NEP89 quenched the two films, and PET-MAD relaxed them, and then, with every mass set to 25 u, melted the middle of the stack at 5000 K, held it at 3200 K for 4.5 ps, cooled it to 1400 K in 9 ps and then to 100 K, and relaxed it. r²SCAN at 500 eV (PAW, Γ point, dipole correction) then relaxed it for up to 12 steps, towards 0.12 eV/Å. Atoms tagged 0 stayed where the potentials put them, and those tagged 2 moved as one body. The undoped stacks' and crystalline oxides' values were calculated beforehand in the DFT code, with the same PAW files. A threshold shift is the vacuum step of a blank, which is the same stack with a layer of HfO₂, less this stack's.", "check_against_measurements": "This method missed its check: for six elements, differences between mean shifts were 0.32 V off, where 0.25 was allowed and predicting no change gives 0.44. That supports a large change's direction, and not its size. The other quantities are unchecked. No measured shift was compared for Cs. Measured with Sc alone, in other stacks: −0.05 V for a whole film of its oxide, with fixed charge taken out (Adachi et al., ECS Transactions 11(4), 157, 2007).", "limits": "There is no silicon channel, gate metal or fixed charge, and the layer was put at the interface by hand. The potentials have no explicit long-range electrostatics. PET-MAD's energies favour large dipoles more than r²SCAN's do, so it probably exaggerates differences between layers. The slab's free faces can set its gap. The melt's height is fixed by an assumed volume for each oxide, which the added thickness mostly repeats.", "note": "This is one small glass. Its step scatters from glass to glass by 0.6 to 1.2 V, depending on the layer, so only the mean of many is a prediction. A state's shares are as the DFT code divides it among the atoms, and another division would give other shares.", "zero_of_the_shifts": "The blank only adds HfO₂ to HfO₂, which should shift nothing, yet its vacuum step lies 0.26 ± 0.05 V from that of the stack with no layer, for an unknown cause. So the zero of these shifts is unsure by about that much, and those from the blank were mostly more negative than the measured ones.", "threshold_shift_of_all_cells_V": {"mean": -1.004, "standard_error": 0.094, "cells": 127, "mean_from_the_stack_with_no_layer": -0.738}, "r2SCAN": {"vacuum_step_hafnia_less_silica_eV": -0.551, "slab_gap_eV": 4.247, "highest_filled_state_shares": {"Si": 0.0, "O": 0.95, "Hf": 0.05, "Cs": 0.0, "Sc": 0.0}, "lowest_empty_state_shares": {"Si": 0.0, "O": 0.4, "Hf": 0.59, "Cs": 0.0, "Sc": 0.0}, "threshold_shift_V": -1.315, "largest_force_left_eV_per_angstrom": 0.119, "dopants": {"Cs": {"effective_coordination_number": 7.92, "oxygen_bond_angstrom": 3.131, "share_of_its_oxygens_on_Si": 0.63, "share_of_its_oxygens_on_Hf": 0.37}, "Sc": {"effective_coordination_number": 4.18, "oxygen_bond_angstrom": 2.01, "share_of_its_oxygens_on_Si": 0.47, "share_of_its_oxygens_on_Hf": 0.47}}, "Si_O_Si_bridges": 44, "oxygens_on_one_Si": 8, "O_O_bonds": 0}, "structure_from_the_learned_potentials": {"cell_angstrom": [10.5, 10.5, 30.0], "elements": "Si O O O O Si O Si O O O O O O O O Si O O O O Si Si O Si Si Si Si O O O O O O O O O Si O O O Si Si O O O Si O Si Si Si Si O O Si O O O O O O O Si Si O O Si Si O Si O O O O O O O Hf O O O O O O Hf Hf Hf Hf Hf Hf Hf O O Hf Hf Hf Hf Hf Hf Hf Hf Hf Hf O O O O O Hf O O O Hf O O Hf O O O O O O O O O O O O O Hf O O Hf O O O O O Hf O O O O O Cs Sc Sc O O O Sc Sc Cs Cs O Cs O O O O", "tags": "0000011001100101111111111000100010000001101111100111010010010100111111102211121211121211122221211111122122122111212211122212221222112222111221121111111111111111", "positions_angstrom": [[9.438, 1.567, 7.524], [3.667, 6.087, 7.683], [10.252, 8.343, 5.903], [7.912, 2.169, 7.676], [0.241, 3.894, 8.805], [0.569, 7.873, 12.147], [3.521, 8.588, 13.962], [0.986, 3.529, 7.431], [6.335, 0.138, 7.438], [6.597, 5.911, 11.773], [4.092, 2.132, 11.237], [3.45, 8.221, 9.206], [4.907, 9.695, 5.546], [10.018, 1.112, 13.611], [9.073, 8.654, 8.402], [3.51, 1.525, 15.818], [10.164, 5.016, 12.648], [6.287, 0.8, 11.901], [0.173, 4.884, 11.111], [8.138, 9.898, 13.008], [2.182, 7.852, 11.845], [6.121, 7.21, 10.933], [6.908, 0.423, 13.396], [0.073, 6.569, 12.999], [9.794, 4.785, 9.754], [6.342, 1.71, 7.793], [2.511, 9.424, 8.616], [1.383, 8.343, 6.107], [0.209, 9.141, 13.087], [2.467, 2.821, 7.554], [5.47, 8.047, 7.487], [5.261, 2.635, 6.977], [7.279, 1.719, 14.297], [9.355, 0.16, 6.743], [1.267, 4.969, 6.757], [10.402, 2.577, 6.668], [9.43, 6.233, 9.143], [3.481, 10.419, 5.958], [10.253, 1.352, 8.918], [1.626, 10.153, 9.706], [5.371, 6.529, 9.656], [2.72, 5.62, 6.437], [2.853, 1.366, 11.98], [8.306, 4.24, 10.181], [5.976, 1.846, 9.396], [4.978, 8.086, 11.752], [2.405, 2.448, 15.055], [7.583, 8.795, 6.158], [6.082, 9.27, 6.623], [5.699, 1.988, 10.99], [3.508, 8.727, 12.379], [9.017, 7.704, 9.701], [2.229, 6.995, 5.673], [1.511, 1.71, 11.092], [9.071, 9.065, 6.814], [2.196, 9.582, 5.388], [0.328, 4.053, 13.693], [1.453, 8.596, 7.713], [3.56, 4.339, 5.77], [7.519, 7.88, 10.386], [3.37, 10.364, 7.598], [10.179, 7.981, 10.796], [4.518, 7.212, 8.495], [3.714, 2.834, 6.457], [9.869, 0.164, 11.13], [8.561, 4.621, 12.726], [9.669, 10.37, 12.727], [7.438, 4.525, 11.546], [2.631, 2.011, 13.438], [0.538, 0.755, 10.2], [6.324, 3.376, 11.592], [3.457, 1.497, 5.527], [0.387, 9.742, 22.586], [3.892, 1.968, 22.794], [7.555, 8.528, 18.923], [9.128, 3.391, 20.932], [5.911, 0.536, 20.353], [7.39, 0.496, 24.174], [5.628, 3.31, 20.973], [7.386, 9.741, 22.587], [2.094, 3.23, 20.954], [7.844, 5.882, 18.585], [0.318, 8.531, 18.872], [5.638, 6.902, 24.605], [7.44, 4.595, 20.404], [3.89, 0.494, 24.173], [0.264, 4.561, 20.429], [7.454, 9.799, 20.522], [2.064, 7.23, 19.045], [2.138, 8.333, 23.07], [9.139, 3.086, 23.09], [9.137, 4.46, 24.559], [2.14, 1.646, 24.61], [5.812, 7.423, 18.55], [5.639, 8.332, 23.07], [0.256, 9.879, 20.428], [2.127, 2.332, 19.176], [5.456, 2.034, 19.095], [4.123, 5.189, 16.247], [4.083, 4.715, 20.527], [4.053, 9.711, 20.447], [7.388, 5.752, 24.184], [3.888, 5.753, 24.184], [6.054, 1.163, 17.467], [9.138, 6.901, 24.605], [5.637, 9.707, 24.537], [3.936, 8.254, 19.046], [2.136, 4.46, 24.559], [5.64, 3.084, 23.091], [5.684, 8.561, 20.949], [5.534, 5.73, 17.58], [3.894, 3.492, 18.875], [0.388, 5.752, 24.183], [5.658, 5.855, 20.264], [3.887, 4.492, 22.605], [0.39, 0.496, 24.173], [2.402, 5.842, 20.425], [9.036, 0.425, 20.304], [3.669, 0.889, 19.38], [0.388, 4.494, 22.603], [5.638, 4.46, 24.558], [7.389, 4.494, 22.604], [2.154, 8.822, 20.862], [0.389, 1.971, 22.794], [9.142, 9.705, 24.538], [2.137, 6.902, 24.603], [2.753, 6.376, 17.401], [3.889, 7.216, 22.788], [0.388, 7.215, 22.786], [9.139, 8.331, 23.07], [9.073, 5.853, 20.834], [7.086, 3.33, 18.835], [2.141, 3.084, 23.09], [9.14, 1.644, 24.612], [7.388, 7.215, 22.787], [7.391, 1.97, 22.796], [0.308, 6.061, 18.984], [9.164, 8.475, 20.992], [9.171, 7.19, 19.373], [5.642, 1.645, 24.612], [2.14, 9.707, 24.538], [0.908, 2.202, 15.628], [5.578, 8.362, 16.857], [3.884, 9.741, 22.585], [1.674, 9.728, 15.974], [9.621, 2.737, 14.648], [5.54, 1.632, 15.673], [2.8, 4.022, 15.234], [0.589, 3.469, 18.788], [4.804, 6.304, 14.849], [7.119, 4.399, 17.109], [5.222, 8.263, 14.98], [9.122, 1.288, 17.629], [3.426, 4.965, 12.432], [3.257, 10.282, 11.953], [0.264, 5.728, 16.082], [1.075, 0.686, 19.262], [8.628, 3.79, 16.045], [5.832, 10.148, 14.328], [5.514, 3.622, 16.096]]}, "structure_after_r2SCAN": {"cell_angstrom": [10.5, 10.5, 30.0], "elements": "Si O O O O Si O Si O O O O O O O O Si O O O O Si Si O Si Si Si Si O O O O O O O O O Si O O O Si Si O O O Si O Si Si Si Si O O Si O O O O O O O Si Si O O Si Si O Si O O O O O O O Hf O O O O O O Hf Hf Hf Hf Hf Hf Hf O O Hf Hf Hf Hf Hf Hf Hf Hf Hf Hf O O O O O Hf O O O Hf O O Hf O O O O O O O O O O O O O Hf O O Hf O O O O O Hf O O O O O Cs Sc Sc O O O Sc Sc Cs Cs O Cs O O O O", "tags": "0000011001100101111111111000100010000001101111100111010010010100111111102211121211121211122221211111122122122111212211122212221222112222111221121111111111111111", "positions_angstrom": [[9.438, 1.567, 7.524], [3.667, 6.087, 7.683], [10.252, 8.343, 5.903], [7.912, 2.169, 7.676], [0.241, 3.894, 8.805], [0.691, 7.816, 12.093], [3.72, 8.436, 13.987], [0.986, 3.529, 7.431], [6.335, 0.138, 7.438], [6.662, 5.815, 11.71], [4.215, 2.022, 11.227], [3.45, 8.221, 9.206], [4.907, 9.695, 5.546], [10.222, 0.878, 13.858], [9.073, 8.654, 8.402], [3.893, 1.466, 15.88], [10.284, 5.006, 12.607], [6.42, 0.636, 11.771], [0.246, 4.938, 11.055], [8.303, 9.791, 12.964], [2.31, 7.743, 11.849], [6.2, 7.146, 10.915], [7.05, 0.307, 13.271], [0.137, 6.559, 12.98], [9.816, 4.794, 9.746], [6.342, 1.71, 7.793], [2.511, 9.424, 8.616], [1.383, 8.343, 6.107], [0.397, 9.094, 13.022], [2.467, 2.821, 7.554], [5.47, 8.047, 7.487], [5.261, 2.635, 6.977], [7.406, 1.644, 14.081], [9.355, 0.16, 6.743], [1.267, 4.969, 6.757], [10.402, 2.577, 6.668], [9.43, 6.233, 9.143], [3.481, 10.419, 5.958], [10.253, 1.352, 8.918], [1.628, 10.159, 9.7], [5.414, 6.526, 9.624], [2.72, 5.62, 6.437], [2.99, 1.264, 11.985], [8.372, 4.179, 10.185], [6.011, 1.843, 9.381], [5.083, 8.03, 11.734], [2.848, 2.4, 15.061], [7.583, 8.795, 6.158], [6.082, 9.27, 6.623], [5.815, 1.901, 10.983], [3.634, 8.621, 12.413], [9.072, 7.708, 9.706], [2.229, 6.995, 5.673], [1.645, 1.686, 11.113], [9.071, 9.065, 6.814], [2.196, 9.582, 5.388], [0.595, 4.028, 13.526], [1.453, 8.596, 7.713], [3.56, 4.339, 5.77], [7.593, 7.848, 10.416], [3.37, 10.364, 7.598], [10.287, 7.99, 10.749], [4.518, 7.212, 8.495], [3.714, 2.834, 6.457], [9.958, 0.285, 11.223], [8.691, 4.603, 12.708], [9.828, 10.309, 12.786], [7.533, 4.445, 11.568], [2.887, 1.874, 13.466], [0.594, 0.8, 10.214], [6.457, 3.257, 11.632], [3.457, 1.497, 5.527], [1.268, 9.368, 22.506], [4.772, 1.594, 22.714], [8.442, 8.246, 18.806], [9.985, 3.031, 20.839], [6.816, 0.136, 20.163], [8.271, 0.122, 24.095], [6.489, 2.943, 20.91], [8.267, 9.368, 22.508], [2.944, 2.88, 20.863], [8.563, 5.63, 18.47], [1.139, 8.208, 18.765], [6.519, 6.528, 24.526], [8.255, 4.264, 20.343], [4.77, 0.12, 24.094], [1.104, 4.197, 20.352], [8.352, 9.44, 20.452], [2.877, 6.947, 18.968], [3.019, 7.959, 22.991], [10.02, 2.712, 23.01], [10.018, 4.086, 24.48], [3.021, 1.272, 24.53], [6.663, 7.178, 18.426], [6.52, 7.958, 22.99], [1.128, 9.544, 20.33], [2.984, 1.998, 19.067], [6.27, 1.707, 19.059], [4.752, 5.073, 16.087], [4.925, 4.374, 20.461], [4.931, 9.35, 20.388], [8.269, 5.378, 24.105], [4.769, 5.379, 24.105], [6.675, 1.024, 17.3], [10.019, 6.527, 24.526], [6.518, 9.333, 24.458], [4.785, 7.93, 18.967], [3.017, 4.086, 24.479], [6.52, 2.71, 23.011], [6.571, 8.2, 20.863], [6.15, 5.532, 17.486], [4.742, 3.164, 18.81], [1.269, 5.378, 24.104], [6.508, 5.493, 20.205], [4.767, 4.118, 22.526], [1.27, 0.122, 24.094], [3.298, 5.527, 20.298], [9.922, 0.079, 20.268], [4.504, 0.589, 19.466], [1.268, 4.12, 22.524], [6.519, 4.087, 24.479], [8.27, 4.12, 22.524], [3.013, 8.472, 20.77], [1.27, 1.597, 22.715], [10.022, 9.331, 24.459], [3.018, 6.528, 24.524], [3.43, 6.229, 17.225], [4.77, 6.842, 22.709], [1.268, 6.841, 22.707], [10.02, 7.957, 22.991], [9.882, 5.494, 20.72], [7.854, 3.053, 18.753], [3.021, 2.711, 23.011], [10.02, 1.27, 24.532], [8.269, 6.841, 22.708], [8.271, 1.596, 22.716], [1.153, 5.732, 18.946], [10.047, 8.104, 20.903], [9.998, 6.843, 19.278], [6.522, 1.271, 24.533], [3.02, 9.333, 24.459], [1.347, 2.253, 15.619], [6.364, 8.147, 16.753], [4.765, 9.367, 22.506], [1.845, 9.681, 15.815], [10.139, 2.675, 14.637], [5.953, 1.543, 15.591], [3.331, 3.951, 15.114], [1.442, 3.138, 18.707], [5.34, 6.248, 14.696], [7.68, 4.18, 17.078], [5.54, 8.181, 14.997], [9.851, 1.182, 17.676], [3.556, 4.881, 12.306], [3.331, 10.169, 11.969], [0.87, 5.623, 16.006], [1.929, 0.346, 19.136], [9.174, 3.688, 15.973], [6.008, 10.042, 14.244], [6.074, 3.503, 15.959]]}, "run_times": ["melt and quench of 2 cells with the learned potential PET-MAD, 64 runs (160 atoms): 2,066 to 4,854 s each on 4 vCPUs (AMD EPYC, Intel Xeon).", "r²SCAN relaxation, 127 runs (160 atoms): 124 to 1,353 s each on 16 vCPUs (AMD EPYC, Intel Xeon).", "HSE06 single point, 4 runs (160 atoms): 469 to 1,361 s each on 16 vCPUs (AMD EPYC, Intel Xeon)."]}